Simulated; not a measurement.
{"formula": "KCaNpBr6", "space_group": "P-31c", "property": "magnetic ground state among collinear orders", "method": {"name": "r²SCAN+U (U = 1 eV on Np)", "program": "dft", "known_error": "Our tests don't give its error for the magnetic order of a compound of Np or Pu, and it can choose the wrong order, or give one to a crystal that really has none."}, "notes": ["The moments are spins alone, and a site's is that within a sphere whose radius is about 0.4 of its atom's shortest bond.", "The values with spin–orbit coupling rest on a further run, with no atom moved and the spins started along c. All the others leave it out. A small change in an actinide's spin doesn't show that the coupling matters little.", "The moments on neptunium are the spins alone, without the orbital moment, which opposes the spin and is usually as large or larger. The real moments on neptunium, and their order, may be quite different, or they may vanish.", "With spin–orbit coupling a gap in r²SCAN+U is usually too narrow, so it needn't be nearer the real one than the gap without."], "caution": "Some of these results are doubtful; see the notes after them.", "structure": {"cell": {"a": 7.557, "c": 13.907}, "sites": [["K", "2b", 0, 0, 0], ["Ca", "2c", "1/3", "2/3", 0.25], ["Np", "2d", "2/3", "1/3", 0.25], ["Br", "12i", -0.0021, 0.3621, 0.6335]], "relaxed_in": "r²SCAN+U (U = 1 eV on Np)", "starting_structure": "a calculated one from the Alexandria database"}, "values": {"magnetic_order": "ferromagnetic", "kind_of_order_is_decided_in_this_method": false, "net_moment_μB_per_formula_unit": 4.0, "magnetisation_T": 0.14, "site_moments_μB": {"Np": 3.78}, "with_spin_orbit": {"sizes_of_spin_moments_μB": {"Np": 3.65}, "net_spin_moment_μB_per_formula_unit": 3.88}, "without_it_on_the_same_k_points": {"sizes_of_spin_moments_μB": {"Np": 3.78}, "net_spin_moment_μB_per_formula_unit": 4.0}}, "ground_state": {"method": "r²SCAN+U", "program": "dft", "energy_above_hull_meV_per_atom": 24}, "notes_on_the_results": {"notes": ["The magnetic order is undecided, since the lowest states are too close to rank with confidence. One of them has opposed spins and no net moment, and the values are for another. The spins lie 7.6 Å or more apart and hardly couple, so they would be paramagnetic at all but the lowest temperatures.", "This is the lowest state found from six collinear starts. With the full k-points, and relaxed only where that promised a gain, the best other state, in which the share of Np–Np pairs that are opposed is none at 7.56 Å and all at 8.21 Å, lies within 0.1 meV per Np of it.", "The electrons with a U may settle in several states, and this is the lowest that a search found in this cell."]}}